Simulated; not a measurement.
{"series": "Responses to fields and strains: Hf0.5Zr0.5O2 with 2n Y on cation sites, n Ce on cation sites and n anion vacancies, in a cell of 32 formula units, stress-free", "what_changes": "the number n", "about": "These values are gathered from the members' own records, and the series may have further members that aren't given here. A pair of members is compared in the methods that have both. The methods disagree on it if two put it in opposite orders, each by more than any stated margin, and it's otherwise too close to tell if one is within that margin. Signs are counted likewise. A percentage is null where the mean size is within the margin. Agreement between methods doesn't show that they're right.", "quantities": [{"quantity": "the polar phase's mean static permittivity", "methods_and_checks": ["DFT, for one domain at 0 K, from structures that the learned potential PET-MAD proposed. Each functional has its own relaxations. Against measurements, the static permittivity of stress-free cells in r²SCAN+rVV10 had errors of −31 to +145% (8 values) in HfO2 and its alloys and −11 to +27% (6 values) in ZrO2 and its alloys."], "members": [{"member": "n = 0 (Hf16Zr16O64)", "r²SCAN+rVV10": 22.9, "r²SCAN": 23.6, "PBEsol": 24.2, "LDA": 22.7, "HSE06": 22.7}, {"member": "n = 1 (Zr15Hf14Y2CeO63)", "r²SCAN+rVV10": 23.6, "r²SCAN": 24.4, "PBEsol": 25.1, "LDA": 23.8, "HSE06": 23.5}, {"member": "n = 2 (Hf13Zr13Y4Ce2O62)", "note": "In every method the polar cell lies 37 to 39% of the way from the pure phase to the tetragonal phase, so its piezoelectric constants can be far from an undistorted one's. Of two searches for the stress-free polar phase, before any neutral vacancy was added, the less distorted cell was kept, which lay 38% of the way to another phase or variant. The other, at 43%, was 11 meV per formula unit lower in r²SCAN+rVV10.", "r²SCAN+rVV10": 28.1, "r²SCAN": 29.0, "PBEsol": 30.7, "HSE06": 27.7}], "agreement": {"margin": 0.3, "all methods": {"on_each_member's_sign": {"agree": 3, "disagree": 0}, "on_each_pair's_order": {"agree": 3, "disagree": 0}}, "r²SCAN against r²SCAN+rVV10": {"on_each_member's_sign": {"agree": 3, "disagree": 0}, "on_each_pair's_order": {"agree": 3, "disagree": 0}, "mean_difference": 0.8, "mean_absolute_difference_as_percent_of_the_mean_size": 3.2, "mean_absolute_difference_in_changes_between_members_as_percent_of_their_mean_size": 3.8}, "PBEsol against r²SCAN+rVV10": {"on_each_member's_sign": {"agree": 3, "disagree": 0}, "on_each_pair's_order": {"agree": 3, "disagree": 0}, "mean_difference": 1.8, "mean_absolute_difference_as_percent_of_the_mean_size": 7.2, "mean_absolute_difference_in_changes_between_members_as_percent_of_their_mean_size": 25.0}, "HSE06 against r²SCAN+rVV10": {"on_each_member's_sign": {"agree": 3, "disagree": 0}, "on_each_pair's_order": {"agree": 3, "disagree": 0}, "mean_difference": -0.233, "mean_absolute_difference_as_percent_of_the_mean_size": 0.9, "mean_absolute_difference_in_changes_between_members_as_percent_of_their_mean_size": 5.8}, "LDA against r²SCAN+rVV10": {"on_each_member's_sign": {"agree": 2, "disagree": 0}, "on_each_pair's_order": {"agree": 1, "disagree": 0}, "mean_difference": 0.0, "mean_absolute_difference_as_percent_of_the_mean_size": 0.9, "mean_absolute_difference_in_changes_between_members_as_percent_of_their_mean_size": 57.1}}}, {"quantity": "the polar phase's e33, in C/m²", "methods_and_checks": ["DFT, for one domain at 0 K, from structures that the learned potential PET-MAD proposed. Each functional has its own relaxations. Signs are for an axis along the polarisation, as counted from the fluorite structure. This quantity wasn't checked against measurements in HfO2 or ZrO2."], "members": [{"member": "n = 0 (Hf16Zr16O64)", "r²SCAN+rVV10": -1.52, "r²SCAN": -1.37, "PBEsol": -1.44, "LDA": -1.61, "HSE06": -1.35}, {"member": "n = 1 (Zr15Hf14Y2CeO63)", "r²SCAN+rVV10": -1.39, "r²SCAN": -1.23, "PBEsol": -1.29, "LDA": -1.47, "HSE06": -1.15}, {"member": "n = 2 (Hf13Zr13Y4Ce2O62)", "note": "In every method the polar cell lies 37 to 39% of the way from the pure phase to the tetragonal phase, so its piezoelectric constants can be far from an undistorted one's. Of two searches for the stress-free polar phase, before any neutral vacancy was added, the less distorted cell was kept, which lay 38% of the way to another phase or variant. The other, at 43%, was 11 meV per formula unit lower in r²SCAN+rVV10.", "r²SCAN": -0.36, "PBEsol": -0.37, "HSE06": -0.22}]}, {"quantity": "the polar phase's d33 with its plane clamped, in pm/V", "methods_and_checks": ["DFT, for one domain at 0 K, from structures that the learned potential PET-MAD proposed. Each functional has its own relaxations. Signs are for an axis along the polarisation, as counted from the fluorite structure. This quantity wasn't checked against measurements in HfO2 or ZrO2."], "members": [{"member": "n = 0 (Hf16Zr16O64)", "r²SCAN+rVV10": -3.88, "r²SCAN": -3.48, "PBEsol": -3.82, "LDA": -4.16, "HSE06": -3.32}, {"member": "n = 1 (Zr15Hf14Y2CeO63)", "r²SCAN+rVV10": -3.76, "r²SCAN": -3.29, "PBEsol": -3.57, "LDA": -3.93, "HSE06": -2.98}, {"member": "n = 2 (Hf13Zr13Y4Ce2O62)", "note": "In every method the polar cell lies 37 to 39% of the way from the pure phase to the tetragonal phase, so its piezoelectric constants can be far from an undistorted one's. Of two searches for the stress-free polar phase, before any neutral vacancy was added, the less distorted cell was kept, which lay 38% of the way to another phase or variant. The other, at 43%, was 11 meV per formula unit lower in r²SCAN+rVV10.", "r²SCAN": -0.82, "PBEsol": -0.88, "HSE06": -0.44}]}, {"quantity": "the tetragonal phase's mean static permittivity", "methods_and_checks": ["DFT, for one domain at 0 K, from structures that the learned potential PET-MAD proposed. Each functional has its own relaxations. Against measurements, the static permittivity of stress-free cells in r²SCAN+rVV10 had errors of −31 to +145% (8 values) in HfO2 and its alloys and −11 to +27% (6 values) in ZrO2 and its alloys."], "members": [{"member": "n = 0 (Hf16Zr16O64)", "r²SCAN+rVV10": 60.2, "r²SCAN": 77.3, "PBEsol": 63.4, "LDA": 46.2, "HSE06": 62.9}, {"member": "n = 1 (Zr15Hf14Y2CeO63)", "note": "In r²SCAN the tetragonal cell has distorted with the cell's own period, and only 79% of the Hf and Zr that could have eight bonds keep them. That can halve its permittivity. The other methods are in a less distorted form.", "r²SCAN+rVV10": 42.9, "r²SCAN": 50.3, "PBEsol": 45.9, "LDA": 40.6, "HSE06": 45.0}, {"member": "n = 2 (Hf13Zr13Y4Ce2O62)", "note": "In r²SCAN+rVV10 it's nearer to the cubic phase than to the tetragonal one. In every method the tetragonal cell has distorted with the cell's own period, and only 46 to 56% of the Hf and Zr that could have eight bonds keep them. That can halve its permittivity.", "r²SCAN+rVV10": 27.2, "r²SCAN": 28.7, "PBEsol": 29.2, "LDA": 27.4, "HSE06": 27.3}], "agreement": {"margin": 0.5, "all methods": {"on_each_member's_sign": {"agree": 3, "disagree": 0}, "on_each_pair's_order": {"agree": 3, "disagree": 0}}, "r²SCAN against r²SCAN+rVV10": {"on_each_member's_sign": {"agree": 3, "disagree": 0}, "on_each_pair's_order": {"agree": 3, "disagree": 0}, "mean_difference": 8.67, "mean_absolute_difference_as_percent_of_the_mean_size": 20.0, "mean_absolute_difference_in_changes_between_members_as_percent_of_their_mean_size": 47.3}, "PBEsol against r²SCAN+rVV10": {"on_each_member's_sign": {"agree": 3, "disagree": 0}, "on_each_pair's_order": {"agree": 3, "disagree": 0}, "mean_difference": 2.73, "mean_absolute_difference_as_percent_of_the_mean_size": 6.3, "mean_absolute_difference_in_changes_between_members_as_percent_of_their_mean_size": 3.6}, "LDA against r²SCAN+rVV10": {"on_each_member's_sign": {"agree": 3, "disagree": 0}, "on_each_pair's_order": {"agree": 3, "disagree": 0}, "mean_difference": -5.37, "mean_absolute_difference_as_percent_of_the_mean_size": 12.7, "mean_absolute_difference_in_changes_between_members_as_percent_of_their_mean_size": 43.0}, "HSE06 against r²SCAN+rVV10": {"on_each_member's_sign": {"agree": 3, "disagree": 0}, "on_each_pair's_order": {"agree": 3, "disagree": 0}, "mean_difference": 1.63, "mean_absolute_difference_as_percent_of_the_mean_size": 3.8, "mean_absolute_difference_in_changes_between_members_as_percent_of_their_mean_size": 7.9}}}, {"quantity": "the monoclinic phase's mean static permittivity", "methods_and_checks": ["DFT, for one domain at 0 K, from structures that the learned potential PET-MAD proposed. Each functional has its own relaxations. Against measurements, the static permittivity of stress-free cells in r²SCAN+rVV10 had errors of −31 to +145% (8 values) in HfO2 and its alloys and −11 to +27% (6 values) in ZrO2 and its alloys."], "members": [{"member": "n = 0 (Hf16Zr16O64)", "r²SCAN+rVV10": 18.5, "r²SCAN": 18.8, "PBEsol": 19.4, "LDA": 18.5, "HSE06": 18.1}, {"member": "n = 1 (Zr15Hf14Y2CeO63)", "r²SCAN+rVV10": 18.6, "r²SCAN": 19.1, "PBEsol": 19.6, "LDA": 18.5, "HSE06": 18.3}, {"member": "n = 2 (Hf13Zr13Y4Ce2O62)", "note": "In every method the monoclinic cell lies 25 to 34% of the way from the pure phase to the tetragonal phase, so its permittivity can be far from an undistorted one's.", "r²SCAN+rVV10": 19.4, "r²SCAN": 19.4, "PBEsol": 19.9, "HSE06": 18.6}], "agreement": {"margin": 0.2, "all methods": {"on_each_member's_sign": {"agree": 3, "disagree": 0}, "on_each_pair's_order": {"agree": 2, "disagree": 0, "too_close_to_tell": 1}}, "r²SCAN against r²SCAN+rVV10": {"on_each_member's_sign": {"agree": 3, "disagree": 0}, "on_each_pair's_order": {"agree": 2, "disagree": 0, "too_close_to_tell": 1}, "mean_difference": 0.267, "mean_absolute_difference_in_changes_between_members_as_percent_of_their_mean_size": 55.6}, "PBEsol against r²SCAN+rVV10": {"on_each_member's_sign": {"agree": 3, "disagree": 0}, "on_each_pair's_order": {"agree": 2, "disagree": 0, "too_close_to_tell": 1}, "mean_difference": 0.8, "mean_absolute_difference_as_percent_of_the_mean_size": 4.2, "mean_absolute_difference_in_changes_between_members_as_percent_of_their_mean_size": 55.6}, "HSE06 against r²SCAN+rVV10": {"on_each_member's_sign": {"agree": 3, "disagree": 0}, "on_each_pair's_order": {"agree": 2, "disagree": 0, "too_close_to_tell": 1}, "mean_difference": -0.5, "mean_absolute_difference_as_percent_of_the_mean_size": 2.7, "mean_absolute_difference_in_changes_between_members_as_percent_of_their_mean_size": 55.6}, "LDA against r²SCAN+rVV10": {"on_each_member's_sign": {"agree": 2, "disagree": 0}, "on_each_pair's_order": {"agree": 0, "disagree": 0, "too_close_to_tell": 1}, "mean_difference": -0.05, "mean_absolute_difference_as_percent_of_the_mean_size": 0.3, "mean_absolute_difference_in_changes_between_members_as_percent_of_their_mean_size": null}}}]}